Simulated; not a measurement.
{"formula": "CuIrS2", "space_group": "P1", "property": "electric field gradients and quadrupole couplings", "method": {"name": "r²SCAN", "program": "dft", "known_error": "These runs use's own PAW data, which differ from the ground state's."}, "notes": ["The gradients are for atoms at rest. Vzz is the tensor's principal value of largest size. A coupling is the size of eQVzz/h, for the isotope's tabulated quadrupole moment Q (Stone, IAEA, INDC(NDS)-0833, 2021). A site's number counts its element's sites in the structure's order.", "Spin–orbit coupling is left out, which can move the gradients at and beside Ir. In our tests it moved some heavy elements' by next to nothing, and Bi's in Bi₂Se₃ by over half.", "The remaining notes are on the crystal's structure and ground state.", "r²SCAN puts Cu's and Ag's filled d levels too high, so such a compound's gap is typically 0.6 to 1.1 eV too narrow, and can close."], "caution": "Some of these results are doubtful; see the notes after them.", "values": {"sites": {"Cu1": {"Vzz_1e21_V_per_m2": -7.29, "asymmetry": 0.68, "isotope": "63Cu", "quadrupole_coupling_size_MHz": 38.8, "highest_NQR_line_MHz": 20.8}, "Cu2": {"Vzz_1e21_V_per_m2": 7.13, "asymmetry": 0.9, "isotope": "63Cu", "quadrupole_coupling_size_MHz": 37.9, "highest_NQR_line_MHz": 21.4}, "Ir1": {"Vzz_1e21_V_per_m2": 11.6, "asymmetry": 0.87, "Vzz_axis": "at 44° to its shortest bond (to S)", "isotope": "191Ir", "quadrupole_coupling_size_MHz": 228, "highest_NQR_line_MHz": 128}, "Ir2": {"Vzz_1e21_V_per_m2": 10.4, "asymmetry": 0.33, "Vzz_axis": "at 68° to its shortest bond (to S)", "isotope": "191Ir", "quadrupole_coupling_size_MHz": 206, "highest_NQR_line_MHz": 105}, "S1": {"Vzz_1e21_V_per_m2": -2.44, "asymmetry": 0.5, "isotope": "33S", "quadrupole_coupling_size_MHz": 4.1, "highest_NQR_line_MHz": 2.13}, "S2": {"Vzz_1e21_V_per_m2": -4.55, "asymmetry": 0.3, "isotope": "33S", "quadrupole_coupling_size_MHz": 7.64, "highest_NQR_line_MHz": 3.88}, "S3": {"Vzz_1e21_V_per_m2": -3.24, "asymmetry": 0.71, "isotope": "33S", "quadrupole_coupling_size_MHz": 5.43, "highest_NQR_line_MHz": 2.94}, "S4": {"Vzz_1e21_V_per_m2": -2.41, "asymmetry": 0.31, "isotope": "33S", "quadrupole_coupling_size_MHz": 4.05, "highest_NQR_line_MHz": 2.06}}}, "structure": {"cell": {"a": 3.582, "b": 6.252, "c": 6.351, "alpha": 78.03, "beta": 74.27, "gamma": 89.84}, "sites": [["Cu", "1a", 0, 0, 0], ["Cu", "1a", 0.429, 0.3734, 0.9923], ["Ir", "1a", 0.2049, 0.3995, 0.4388], ["Ir", "1a", 0.6983, 0.8948, 0.4549], ["S", "1a", 0.1105, 0.0285, 0.6414], ["S", "1a", 0.3069, 0.7762, 0.2411], ["S", "1a", 0.6106, 0.5185, 0.6344], ["S", "1a", 0.8103, 0.2604, 0.2337]], "relaxed_in": "r²SCAN", "starting_structure": "a calculated one from the Alexandria database"}, "ground_state": {"method": "r²SCAN", "program": "dft", "energy_above_hull_meV_per_atom": 88, "magnetic_order": "none"}, "notes_on_the_results": {"notes": ["By Löwdin's projections in the DFT code, Ir1's d orbitals hold 7.89 electrons, and dxy + dx²−y² − (dxz + dyz)/2 − dz² is −0.03, with z along the axis of Vzz; Ir2's d orbitals hold 7.88 electrons, and dxy + dx²−y² − (dxz + dyz)/2 − dz² is −0.05, with z along the axis of Vzz. These counts move charge from anions to cations, so they compare only between sites with like neighbours, and to about 0.03 electron. A positive imbalance makes Vzz more positive, but uneven p orbitals, which aren't counted, often outweigh it.", "The gradient at Ir1 and Ir2 is less sure than the known error says.", "Where the asymmetry is near 1, Vzz's sign and axis say little."]}, "run_times": {"this_property": ["r²SCAN single point with electric field gradients (8 atoms, 320 k-points): 43 s on 4 vCPUs (Intel Xeon).", "r²SCAN single point (8 atoms, 320 k-points): 38 s on 16 vCPUs (Intel Xeon).", "Together these used 13 vCPU-minutes."]}}